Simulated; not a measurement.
{"formula": "GdCoOs", "space_group": "Imma", "property": "relaxed structure and formation energy", "method": {"name": "r²SCAN", "program": "dft", "known_error": "On magnetic metals in our tests, it missed measured formation enthalpies by 0.08 eV per atom and volumes by 2% on average. Its competing phases and elements may have used any of our builds. Put on one zero, their energies agreed within 0.13 meV per atom in nine of ten, but about one magnetic run in fifty ended in another state."}, "notes": ["A learned potential took the relaxation's first steps, and DFT finished it. No distortion of lower symmetry was looked for, except any that an order of spins or orbitals brings, so the crystal may be unstable against one.", "The values with spin–orbit coupling rest on a further run, with no atom moved and the spins started along c. All the others leave it out.", "The hull is built from a list of measured and predicted phases of these elements, in the same method. Most of those were relaxed by a learned potential and then loosely by DFT, which in a few left the potential's cell as it was.", "In our tests the cohesive energies of 22 transition metals missed by 0.4 eV per atom on average, and a compound carries its elements' errors in proportion.", "The states at the Fermi level are averaged over about 0.1 eV.", "Our list of phases has no other structure of this formula, so none was compared.", "r²SCAN puts the magnetic metals Cr, Fe and Co too low in energy beside many of their compounds, so one that has been made can seem unstable, most of all where that element is among its competing phases. In our tests, the formation energies of CoSb, Co₂P, Zr₂Co, HfCo₂, FeGe, FeSi and Cr₃Si lay about 0.1 to 0.2 eV per atom above measured ones, but those of Pt's alloys with Cr or Fe (CrPt₃, FePt, FePt₃ and Fe₃Pt) lay about as far below.", "r²SCAN can give a metal moments that are too large, or that the real one lacks, and can choose the wrong order."], "structure": {"cell": {"a": 5.087, "b": 5.277, "c": 7.639}, "sites": [["Gd", "4e", 0, 0.25, 0.6206], ["Co", "4a", 0, 0, 0], ["Os", "4c", 0.25, 0.25, 0.25]], "relaxed_in": "r²SCAN", "before_relaxation": {"source": "a calculated one, made by putting other elements into a structure from the Materials Project or the Crystallography Open Database and relaxing it with the learned potential PET-OMat", "space_group": "Imma", "cell": {"a": 5.102, "b": 5.307, "c": 7.538}, "sites": [["Gd", "4e", 0, 0.25, 0.6226], ["Co", "4a", 0, 0, 0], ["Os", "4c", 0.25, 0.25, 0.25]]}}, "values": {"formation_energy_eV_per_atom": -0.212, "energy_above_hull_meV_per_atom": 0, "cohesive_energy_eV_per_atom": 5.83, "band_gap_eV": 0.0, "states_at_fermi_level_per_eV_per_atom": 0.52, "unenhanced_sommerfeld_coefficient_mJ_per_K2_per_mol_of_atoms": 1.22, "density_g_per_cm3": 13.16, "volume_Å3_per_atom": 17.09, "magnetic_order": "ferrimagnetic", "kind_of_order_is_decided_in_this_method": true, "net_moment_μB_per_formula_unit": 5.58, "formation_energy_with_spin_orbit_eV_per_atom": -0.22, "band_gap_with_spin_orbit_eV": 0.0, "states_at_fermi_level_with_spin_orbit_per_eV_per_atom": 0.54, "dimensions_of_bonding": 3, "is_polar": false, "nearest_neighbours_Å": {"Os–Os": 2.54, "Co–Co": 2.64, "Gd–Co": 3.01}, "neighbours": {"Gd": "6 Co (4 at 3.01 and 2 at 3.18 Å), 6 Os (4 at 3.09 and 2 at 3.10 Å) and 4 Gd at 3.22 Å", "Co": "2 Co at 2.64 Å, 4 Os at 2.65 Å and 6 Gd (4 at 3.01 and 2 at 3.18 Å) [icosahedron]", "Os": "2 Os at 2.54 Å, 4 Co at 2.65 Å and 6 Gd (4 at 3.09 and 2 at 3.10 Å) [icosahedron]"}, "lowest_mixture_of_other_formulas": [{"formula": "GdOs2", "space_group": "P6_3/mmc", "share_of_atoms": 0.5, "formation_energy_eV_per_atom": -0.249, "structure_is_from": "the Materials Project"}, {"formula": "Gd2Co3", "space_group": "Cmce", "share_of_atoms": 0.278, "formation_energy_eV_per_atom": -0.099, "structure_is_by_analogy": true}, {"formula": "GdCo3", "space_group": "R-3m", "share_of_atoms": 0.222, "formation_energy_eV_per_atom": -0.082, "structure_is_by_analogy": true}], "energy_above_that_mixture_meV_per_atom": -42}, "notes_on_the_results": {"notes": ["The formation energy is relative to ferromagnetic hcp Gd, ferromagnetic fcc Co (lower in r²SCAN than its usual form) and hcp Os."]}, "run_times": {"relaxation_and_ground_state": ["The learned potential PET-OMat, first guess at the structure, which DFT may not use (6 atoms): 14 s on 4 vCPUs (AMD EPYC).", "r²SCAN single point, 10 runs (spin-polarised): from 18 s (6 atoms, 108 k-points) to 62 s (12 atoms, 150 k-points, light settings) on 4 vCPUs (Intel Xeon), summing to 5.4 min.", "r²SCAN single point, 6 runs (spin-polarised): from 15 s (6 atoms, 10×10×10 k-mesh) to 52 s (12 atoms, 192 k-points, light settings) on 16 vCPUs (Intel Xeon), summing to 2.6 min.", "r²SCAN relaxation, 3 runs (6 atoms, 384 k-points, spin-polarised): from 14 s to 26 s (both of those: 6 steps) on 16 vCPUs (Intel Xeon), summing to 55 s.", "r²SCAN single point with band energies (6 atoms, 10×10×10 k-mesh, bands at 322 k-points, spin-polarised): 27 s on 16 vCPUs (Intel Xeon).", "r²SCAN single point with density of states (6 atoms, 6×6×6 k-mesh, 12×12×12 k-mesh for the density of states, spin-polarised): 12 s on 16 vCPUs (Intel Xeon).", "r²SCAN+SOC single point with density of states (6 atoms, 6×6×6 k-mesh, 12×12×12 k-mesh for the density of states): 20 s on 16 vCPUs (AMD EPYC).", "Together these used 94 vCPU-minutes."]}}